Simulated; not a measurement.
{"material": "amorphous Al₀.₅Ta₀.₅O₁.₄₅N₀.₃₆ on InP", "family": "amorphous insulators on silicon, germanium and other cubic channels", "design": {"channel": "InP", "host": "Al", "guest": "Ta", "share": 0.5, "nitrogen": 0.2}, "what": "one periodic stack of amorphous Al₀.₅Ta₀.₅O₁.₄₅N₀.₃₆ and InP(001), with two interfaces", "formula": "Al27In48Ta27N22O87P40", "method": "A stack is periodic, with two abrupt interfaces on InP(001), and has no native oxide, interlayer, hydrogen or fixed charge. Both of the channel's faces end in In. The insulator has just enough extra anions to take the electrons of the faces' cut bonds. The insulator was melted and quenched between the faces by the learned potential PET-MAD, with every mass set to 25 u, under restraints that keep the channel whole, its back bonds free of anions, the anions apart and the film unpolarised. Then r²SCAN relaxed it for up to about eight steps at one k-point, with the channel's inner planes held, and lined up the two sides by the potentials at their atoms. The insulator's edges are medians over 6 cells of the glass alone, which PET-MAD quenched and r²SCAN relaxed. They are from PBE0 with 1/ε∞ of exact exchange, in one snapshot of PET-MAD's zero-point and 300 K vibrations. The channel's edges are HSE06's at r²SCAN's lattice, with the valence edge raised as spin–orbit coupling raises r²SCAN's. The code is our DFT code, but for the channel's lattice and spin–orbit shift and the glass's ε∞, which are VASP's.", "check_against_measurements": {"summary": "This method failed its check, against internal photoemission from one group on 12 channels and photoemission from seven groups on silicon. Between channels, a change in the insulator's conduction edge over the channel's valence edge was 0.68 eV off (root mean square), where 0.5 was allowed and predicting no change gives 0.70. A change of insulator was 0.69 eV off for electrons, against 0.64, and 0.87 for holes, against 0.92. Without silica, both were about twice as far off as predicting no change. Against internal photoemission, the conduction edges of insulators other than silica lay 0.5 eV too low on silicon, on average, and 0.5 eV too high on germanium. Barriers for holes were 0.7 eV too high on average, and Al₂O₃'s and HfO₂'s on silicon 0.9 to 2.3 eV too high. Nine of the alloy channels weren't compared, SiGe among them. The channel's gap, which the barrier for electrons subtracts, is unchecked, as are the density, the permittivity and the bonds.", "properties": {}}, "caveats": ["The potential feels no long-range field, and it sets where the ions near the interface end up, and so the interface's dipole. Melting eight pairs again in r²SCAN moved their mean barriers by up to 0.7 eV, and the standard errors leave that out.", "A stack has a gap if r²SCAN gives it over 0.3 eV at its one k-point. The others are averaged in, and the mean is unsound if they are the majority.", "By our own rule, a cell is partly crystallised if its cations' strongest Bragg peak is over half a perfect crystal's. Glassy ones have 0.15 to 0.4 of it, and some lie between.", "The hybrid's gaps of these glasses can miss those of real films by about 2 eV either way. Silica's is 9.9 eV against a measured 8.9 (Afanas'ev and Stesmans, 2000)."], "against_photoemission": "This very pair wasn't compared. In the check's Al₂O₃ on InP, the insulator's conduction edge over the channel's valence edge is within 0.1 eV of one group's measured value, and the barrier for holes is 1.08 eV above what follows from that group's gap of the insulator. Nitrogen moves the valence edge, and this design may miss by another amount.", "this_stack": {"electron_barrier_ev": 1.387, "hole_barrier_ev": 2.054, "r2scan_gap_at_one_k_point_ev": 1.52}, "mean_of_all_stacks": {"electron_barrier_ev": 1.819, "hole_barrier_ev": 1.62, "percent_with_a_gap": 100.0}, "partly_crystallised": false, "strongest_bragg_peak_of_the_cations": 0.158, "mean_atom_of_the_channel_faces": {"bonds_to_insulator_anions": 2.375, "bonds_to_insulator_cations": 0.438, "bonds_along_the_face": 0.0, "share_with_under_four_bonds": 0.0}, "largest_force_left_ev_angstrom": 0.083, "quench_ps": 13.8, "structure_from_learned_potential": {"lattice_angstrom": [[11.81, 0.0, 0.0], [0.0, 11.81, 0.0], [0.0, 0.0, 32.55]], "sites_fractional": [["In", 0.0102, 0.0077, 0.4447], ["In", 0.2773, 0.2472, 0.4503], ["In", 0.0337, 0.5382, 0.4511], ["In", 0.2444, 0.7489, 0.4597], ["In", 0.488, 0.9793, 0.4487], ["In", 0.7163, 0.1821, 0.466], ["In", 0.5019, 0.4831, 0.4541], ["In", 0.808, 0.7948, 0.4474], ["P", 0.1342, 0.3786, 0.4118], ["P", 0.3837, 0.1205, 0.4023], ["P", 0.1353, 0.8731, 0.4055], ["P", 0.3765, 0.6261, 0.412], ["P", 0.6381, 0.362, 0.4125], ["P", 0.8667, 0.134, 0.4099], ["P", 0.6323, 0.8691, 0.4068], ["P", 0.8837, 0.6314, 0.4049], ["In", 0.0014, 0.2589, 0.3651], ["In", 0.2509, 0.0005, 0.3608], ["In", 0.0063, 0.7557, 0.3606], ["In", 0.2542, 0.5039, 0.3638], ["In", 0.5086, 0.2572, 0.3625], ["In", 0.7502, 0.0031, 0.3623], ["In", 0.4989, 0.7465, 0.3634], ["In", 0.7503, 0.4985, 0.3647], ["P", 0.125, 0.125, 0.3175], ["P", 0.375, 0.375, 0.3175], ["P", 0.125, 0.625, 0.3175], ["P", 0.375, 0.875, 0.3175], ["P", 0.625, 0.125, 0.3175], ["P", 0.875, 0.375, 0.3175], ["P", 0.625, 0.625, 0.3175], ["P", 0.875, 0.875, 0.3175], ["In", 0.0, 0.0, 0.2721], ["In", 0.25, 0.25, 0.2721], ["In", 0.0, 0.5, 0.2721], ["In", 0.25, 0.75, 0.2721], ["In", 0.5, 0.0, 0.2721], ["In", 0.75, 0.25, 0.2721], ["In", 0.5, 0.5, 0.2721], ["In", 0.75, 0.75, 0.2721], ["P", 0.125, 0.375, 0.2268], ["P", 0.375, 0.125, 0.2268], ["P", 0.125, 0.875, 0.2268], ["P", 0.375, 0.625, 0.2268], ["P", 0.625, 0.375, 0.2268], ["P", 0.875, 0.125, 0.2268], ["P", 0.625, 0.875, 0.2268], ["P", 0.875, 0.625, 0.2268], ["In", 0.0, 0.25, 0.1814], ["In", 0.25, 0.0, 0.1814], ["In", 0.0, 0.75, 0.1814], ["In", 0.25, 0.5, 0.1814], ["In", 0.5, 0.25, 0.1814], ["In", 0.75, 0.0, 0.1814], ["In", 0.5, 0.75, 0.1814], ["In", 0.75, 0.5, 0.1814], ["P", 0.125, 0.125, 0.1361], ["P", 0.375, 0.375, 0.1361], ["P", 0.125, 0.625, 0.1361], ["P", 0.375, 0.875, 0.1361], ["P", 0.625, 0.125, 0.1361], ["P", 0.875, 0.375, 0.1361], ["P", 0.625, 0.625, 0.1361], ["P", 0.875, 0.875, 0.1361], ["In", 0.9961, 0.0044, 0.0902], ["In", 0.2542, 0.2452, 0.0914], ["In", 0.0008, 0.4957, 0.0918], ["In", 0.2487, 0.7563, 0.0901], ["In", 0.4976, 0.0016, 0.0883], ["In", 0.7536, 0.2481, 0.0884], ["In", 0.5069, 0.4944, 0.0918], ["In", 0.7434, 0.7565, 0.091], ["P", 0.1259, 0.368, 0.0475], ["P", 0.3805, 0.1361, 0.0422], ["P", 0.1196, 0.8802, 0.0439], ["P", 0.3992, 0.6416, 0.0509], ["P", 0.6191, 0.368, 0.0424], ["P", 0.8992, 0.1446, 0.041], ["P", 0.629, 0.8819, 0.041], ["P", 0.8691, 0.6218, 0.0502], ["In", 0.0502, 0.2739, 0.9816], ["In", 0.2285, 0.0322, 0.0027], ["In", 0.0119, 0.7248, 0.0056], ["In", 0.2646, 0.5073, 0.0191], ["In", 0.5185, 0.2384, 0.9867], ["In", 0.7658, 0.0224, 0.0029], ["In", 0.5196, 0.7394, 0.9947], ["In", 0.7371, 0.5136, 0.0038], ["O", 0.019, 0.4421, 0.6409], ["O", 0.154, 0.2915, 0.6778], ["O", 0.7626, 0.291, 0.8756], ["Ta", 0.14, 0.7317, 0.5562], ["O", 0.7092, 0.0234, 0.6907], ["Al", 0.7146, 0.2939, 0.6445], ["O", 0.2403, 0.7424, 0.7792], ["O", 0.2427, 0.6421, 0.7094], ["O", 0.51, 0.0492, 0.9686], ["Al", 0.7363, 0.6101, 0.8304], ["Ta", 0.256, 0.0049, 0.5208], ["O", 0.3317, 0.5059, 0.8139], ["O", 0.7429, 0.6147, 0.8863], ["Al", 0.516, 0.4659, 0.6087], ["O", 0.4504, 0.4354, 0.6568], ["Al", 0.1193, 0.7159, 0.6974], ["O", 0.6869, 0.9169, 0.7732], ["N", 0.6542, 0.4324, 0.5078], ["O", 0.3396, 0.1412, 0.508], ["O", 0.0075, 0.2051, 0.6184], ["O", 0.1226, 0.8972, 0.5223], ["O", 0.1883, 0.0898, 0.8331], ["O", 0.6759, 0.1642, 0.7932], ["O", 0.1865, 0.0359, 0.634], ["O", 0.1221, 0.5824, 0.5764], ["O", 0.5333, 0.0821, 0.6472], ["O", 0.4848, 0.7161, 0.5696], ["O", 0.2507, 0.5282, 0.8921], ["O", 0.2623, 0.2577, 0.6063], ["Al", 0.9283, 0.5419, 0.6686], ["Ta", 0.3309, 0.9983, 0.8234], ["N", 0.4243, 0.6976, 0.6573], ["O", 0.1175, 0.4093, 0.9411], ["Ta", 0.2915, 0.3285, 0.6559], ["O", 0.4842, 0.3254, 0.761], ["Al", 0.5161, 0.1616, 0.6912], ["Al", 0.2868, 0.9284, 0.6133], ["N", 0.8979, 0.9103, 0.4806], ["O", 0.0495, 0.6412, 0.6599], ["O", 0.4226, 0.7551, 0.9415], ["O", 0.5743, 0.8547, 0.6407], ["O", 0.8347, 0.6351, 0.6385], ["Ta", 0.5959, 0.7371, 0.5246], ["Ta", 0.1472, 0.2456, 0.8214], ["O", 0.7032, 0.7607, 0.5696], ["Ta", 0.7831, 0.5255, 0.5128], ["O", 0.728, 0.4397, 0.9434], ["O", 0.6806, 0.4761, 0.8245], ["N", 0.1412, 0.134, 0.9598], ["N", 0.9626, 0.7777, 0.5649], ["N", 0.9245, 0.5183, 0.7275], ["O", 0.1008, 0.0718, 0.7165], ["O", 0.6101, 0.5841, 0.6192], ["Ta", 0.5545, 0.8101, 0.7805], ["N", 0.1575, 0.6195, 0.9901], ["Ta", 0.2955, 0.8176, 0.917], ["Al", 0.8877, 0.6271, 0.9021], ["O", 0.4687, 0.899, 0.8143], ["Ta", 0.8389, 0.7633, 0.6001], ["Al", 0.6446, 0.551, 0.9214], ["O", 0.2833, 0.6946, 0.5242], ["O", 0.4565, 0.2844, 0.9276], ["O", 0.9273, 0.3007, 0.9343], ["O", 0.2606, 0.9436, 0.9469], ["Al", 0.3917, 0.361, 0.8164], ["O", 0.3248, 0.9184, 0.4764], ["O", 0.0897, 0.2196, 0.8826], ["O", 0.4995, 0.6214, 0.5013], ["N", 0.8068, 0.4188, 0.6602], ["Al", 0.395, 0.6136, 0.5427], ["O", 0.8103, 0.5374, 0.5688], ["Al", 0.4492, 0.8363, 0.6794], ["Al", 0.009, 0.3028, 0.6602], ["O", 0.8056, 0.9, 0.6255], ["O", 0.5418, 0.1038, 0.7397], ["Ta", 0.502, 0.0762, 0.542], ["O", 0.2721, 0.2933, 0.7925], ["N", 0.6198, 0.2815, 0.6892], ["N", 0.3614, 0.9813, 0.5647], ["Ta", 0.1043, 0.5802, 0.9383], ["O", 0.9752, 0.5091, 0.8917], ["O", 0.3887, 0.5025, 0.7235], ["Ta", 0.6914, 0.3207, 0.8266], ["O", 0.6189, 0.0162, 0.5767], ["O", 0.2502, 0.4926, 0.647], ["O", 0.129, 0.1252, 0.4759], ["Al", 0.1009, 0.2111, 0.5196], ["N", 0.5721, 0.0937, 0.4895], ["Ta", 0.3155, 0.6022, 0.7653], ["Ta", 0.1704, 0.0871, 0.9044], ["O", 0.6343, 0.6266, 0.9686], ["N", 0.4887, 0.235, 0.5572], ["N", 0.2741, 0.9711, 0.7698], ["Ta", 0.6252, 0.0645, 0.9317], ["Al", 0.1461, 0.1535, 0.606], ["O", 0.7349, 0.953, 0.9446], ["Al", 0.1984, 0.9966, 0.6867], ["Al", 0.3496, 0.5799, 0.676], ["Al", 0.5356, 0.7146, 0.6213], ["O", 0.1475, 0.525, 0.7772], ["O", 0.3388, 0.3267, 0.868], ["O", 0.039, 0.2236, 0.7823], ["O", 0.1472, 0.8603, 0.7029], ["Al", 0.5259, 0.1893, 0.7862], ["O", 0.2972, 0.8727, 0.8627], ["O", 0.8759, 0.6049, 0.8099], ["N", 0.3914, 0.3682, 0.4826], ["N", 0.6927, 0.1947, 0.9576], ["O", 0.0857, 0.9525, 0.891], ["O", 0.9245, 0.7579, 0.8769], ["O", 0.5154, 0.8475, 0.7261], ["Al", 0.1211, 0.5423, 0.6264], ["O", 0.931, 0.27, 0.7057], ["O", 0.7697, 0.1662, 0.6215], ["N", 0.2078, 0.8022, 0.5991], ["O", 0.655, 0.7144, 0.8083], ["O", 0.3393, 0.9345, 0.6669], ["O", 0.3852, 0.2351, 0.6869], ["O", 0.7282, 0.6731, 0.4939], ["N", 0.9551, 0.6455, 0.9517], ["Ta", 0.3545, 0.3329, 0.5364], ["N", 0.4077, 0.4711, 0.5667], ["Al", 0.0304, 0.367, 0.8977], ["O", 0.3577, 0.4498, 0.9691], ["Al", 0.7448, 0.5108, 0.6179], ["O", 0.1957, 0.3224, 0.5251], ["Al", 0.1854, 0.5237, 0.8407], ["O", 0.0977, 0.652, 0.8337], ["O", 0.792, 0.3379, 0.7755], ["Al", 0.446, 0.204, 0.8779], ["O", 0.0632, 0.8779, 0.8113], ["O", 0.9051, 0.4647, 0.4869], ["Ta", 0.8144, 0.4005, 0.7239], ["N", 0.7505, 0.2084, 0.5345], ["O", 0.6628, 0.484, 0.7274], ["O", 0.4504, 0.6766, 0.773], ["O", 0.5522, 0.8662, 0.5023], ["O", 0.8684, 0.0783, 0.7499], ["O", 0.917, 0.0213, 0.5586], ["N", 0.531, 0.2966, 0.8345], ["Ta", 0.6332, 0.3124, 0.5477], ["Ta", 0.3787, 0.4347, 0.9138], ["N", 0.161, 0.7293, 0.9097], ["O", 0.4203, 0.1245, 0.8154], ["O", 0.3275, 0.101, 0.8897], ["O", 0.0334, 0.724, 0.7438], ["Al", 0.9681, 0.9021, 0.5294], ["Al", 0.779, 0.3029, 0.9298], ["Ta", 0.0674, 0.8022, 0.8656], ["Ta", 0.875, 0.1641, 0.5717], ["Ta", 0.6616, 0.9956, 0.6344], ["Al", 0.9921, 0.1545, 0.7376], ["O", 0.97, 0.2497, 0.5379], ["O", 0.5593, 0.1, 0.8817], ["O", 0.0985, 0.67, 0.4839], ["O", 0.1482, 0.1079, 0.5555], ["Ta", 0.7139, 0.053, 0.749], ["O", 0.5101, 0.5151, 0.9021], ["Ta", 0.0027, 0.5968, 0.7765], ["N", 0.649, 0.3781, 0.6017], ["Ta", 0.5344, 0.4022, 0.7138], ["Ta", 0.1564, 0.8694, 0.7652], ["O", 0.105, 0.3948, 0.8455]]}, "structure_after_r2scan": {"lattice_angstrom": [[11.81, 0.0, 0.0], [0.0, 11.81, 0.0], [0.0, 0.0, 32.55]], "sites_fractional": [["In", 0.004, 0.0036, 0.4452], ["In", 0.2688, 0.2441, 0.4515], ["In", 0.0272, 0.5378, 0.4528], ["In", 0.2387, 0.7456, 0.4608], ["In", 0.4821, 0.9798, 0.4492], ["In", 0.7136, 0.179, 0.4665], ["In", 0.4979, 0.4807, 0.454], ["In", 0.8019, 0.7939, 0.448], ["P", 0.13, 0.3792, 0.4131], ["P", 0.3777, 0.1205, 0.4031], ["P", 0.1318, 0.8707, 0.4065], ["P", 0.3732, 0.6247, 0.4127], ["P", 0.6366, 0.3596, 0.4135], ["P", 0.8639, 0.1327, 0.4102], ["P", 0.6278, 0.8689, 0.4078], ["P", 0.8799, 0.6303, 0.4057], ["In", 0.0001, 0.2576, 0.3653], ["In", 0.2481, 0.9977, 0.3611], ["In", 0.0039, 0.7533, 0.3609], ["In", 0.2519, 0.5022, 0.3641], ["In", 0.5063, 0.2549, 0.3631], ["In", 0.7478, 0.0007, 0.3625], ["In", 0.497, 0.745, 0.3636], ["In", 0.7481, 0.4959, 0.3649], ["P", 0.125, 0.125, 0.3175], ["P", 0.375, 0.375, 0.3175], ["P", 0.125, 0.625, 0.3175], ["P", 0.375, 0.875, 0.3175], ["P", 0.625, 0.125, 0.3175], ["P", 0.875, 0.375, 0.3175], ["P", 0.625, 0.625, 0.3175], ["P", 0.875, 0.875, 0.3175], ["In", 0.0, 0.0, 0.2721], ["In", 0.25, 0.25, 0.2721], ["In", 0.0, 0.5, 0.2721], ["In", 0.25, 0.75, 0.2721], ["In", 0.5, 0.0, 0.2721], ["In", 0.75, 0.25, 0.2721], ["In", 0.5, 0.5, 0.2721], ["In", 0.75, 0.75, 0.2721], ["P", 0.125, 0.375, 0.2268], ["P", 0.375, 0.125, 0.2268], ["P", 0.125, 0.875, 0.2268], ["P", 0.375, 0.625, 0.2268], ["P", 0.625, 0.375, 0.2268], ["P", 0.875, 0.125, 0.2268], ["P", 0.625, 0.875, 0.2268], ["P", 0.875, 0.625, 0.2268], ["In", 0.0, 0.25, 0.1814], ["In", 0.25, 0.0, 0.1814], ["In", 0.0, 0.75, 0.1814], ["In", 0.25, 0.5, 0.1814], ["In", 0.5, 0.25, 0.1814], ["In", 0.75, 0.0, 0.1814], ["In", 0.5, 0.75, 0.1814], ["In", 0.75, 0.5, 0.1814], ["P", 0.125, 0.125, 0.1361], ["P", 0.375, 0.375, 0.1361], ["P", 0.125, 0.625, 0.1361], ["P", 0.375, 0.875, 0.1361], ["P", 0.625, 0.125, 0.1361], ["P", 0.875, 0.375, 0.1361], ["P", 0.625, 0.625, 0.1361], ["P", 0.875, 0.875, 0.1361], ["In", 0.9975, 0.003, 0.0897], ["In", 0.2553, 0.244, 0.0912], ["In", 0.0021, 0.4943, 0.0919], ["In", 0.2489, 0.7543, 0.0901], ["In", 0.4994, 0.9995, 0.0884], ["In", 0.7528, 0.2484, 0.0882], ["In", 0.5072, 0.4939, 0.0919], ["In", 0.7438, 0.7558, 0.0911], ["P", 0.1231, 0.3627, 0.0476], ["P", 0.3804, 0.1317, 0.0416], ["P", 0.1186, 0.8753, 0.0432], ["P", 0.3967, 0.6378, 0.0503], ["P", 0.6159, 0.3651, 0.0423], ["P", 0.8972, 0.1426, 0.0404], ["P", 0.629, 0.8799, 0.0408], ["P", 0.8677, 0.6187, 0.0508], ["In", 0.0398, 0.2614, 0.9834], ["In", 0.2291, 0.0258, 0.0022], ["In", 0.0088, 0.7186, 0.005], ["In", 0.2629, 0.5009, 0.019], ["In", 0.5119, 0.2336, 0.9867], ["In", 0.7609, 0.0234, 0.0017], ["In", 0.5182, 0.7372, 0.9949], ["In", 0.7367, 0.5096, 0.004], ["O", 0.0084, 0.4352, 0.6423], ["O", 0.1473, 0.2906, 0.6808], ["O", 0.7503, 0.2779, 0.8771], ["Ta", 0.1292, 0.7206, 0.556], ["O", 0.6996, 0.0166, 0.6904], ["Al", 0.7069, 0.2889, 0.6449], ["O", 0.2326, 0.7292, 0.7834], ["O", 0.233, 0.6351, 0.7115], ["O", 0.4968, 0.0307, 0.9675], ["Al", 0.7254, 0.6013, 0.8321], ["Ta", 0.2469, 0.9983, 0.5215], ["O", 0.3234, 0.4942, 0.8145], ["O", 0.7321, 0.6046, 0.8878], ["Al", 0.5082, 0.4582, 0.609], ["O", 0.4423, 0.4257, 0.6567], ["Al", 0.1086, 0.7077, 0.6995], ["O", 0.6803, 0.9063, 0.773], ["N", 0.6507, 0.4337, 0.5099], ["O", 0.3347, 0.1354, 0.5096], ["O", 0.0022, 0.1991, 0.6201], ["O", 0.1139, 0.8928, 0.5239], ["O", 0.1791, 0.0798, 0.8349], ["O", 0.6681, 0.1555, 0.7931], ["O", 0.1727, 0.0226, 0.6336], ["O", 0.1062, 0.5731, 0.5768], ["O", 0.5224, 0.0723, 0.6478], ["O", 0.475, 0.7076, 0.5703], ["O", 0.2406, 0.5144, 0.8921], ["O", 0.2521, 0.2487, 0.6086], ["Al", 0.9171, 0.5349, 0.6698], ["Ta", 0.3244, 0.989, 0.8268], ["N", 0.4149, 0.6897, 0.6587], ["O", 0.1056, 0.3975, 0.9418], ["Ta", 0.2837, 0.3227, 0.6573], ["O", 0.4749, 0.3155, 0.7613], ["Al", 0.507, 0.1528, 0.6914], ["Al", 0.2755, 0.9171, 0.6135], ["N", 0.8886, 0.9112, 0.4819], ["O", 0.0401, 0.6338, 0.6616], ["O", 0.4129, 0.7435, 0.9435], ["O", 0.5619, 0.8471, 0.6416], ["O", 0.8244, 0.6308, 0.6415], ["Ta", 0.5837, 0.7365, 0.5248], ["Ta", 0.136, 0.2343, 0.8224], ["O", 0.6891, 0.757, 0.5702], ["Ta", 0.7765, 0.5299, 0.5146], ["O", 0.7168, 0.4281, 0.9447], ["O", 0.6724, 0.466, 0.8263], ["N", 0.137, 0.1267, 0.9601], ["N", 0.9506, 0.7709, 0.5649], ["N", 0.9149, 0.5097, 0.7286], ["O", 0.0912, 0.0696, 0.7146], ["O", 0.5994, 0.5773, 0.6208], ["Ta", 0.5464, 0.803, 0.7814], ["N", 0.1517, 0.6095, 0.99], ["Ta", 0.2865, 0.8043, 0.9182], ["Al", 0.877, 0.6146, 0.9036], ["O", 0.4636, 0.892, 0.816], ["Ta", 0.8268, 0.7515, 0.5999], ["Al", 0.6343, 0.5401, 0.9228], ["O", 0.2745, 0.6849, 0.5252], ["O", 0.4495, 0.2708, 0.9266], ["O", 0.9158, 0.2871, 0.9358], ["O", 0.2498, 0.9325, 0.9467], ["Al", 0.3807, 0.3489, 0.8161], ["O", 0.3178, 0.9151, 0.4772], ["O", 0.0796, 0.2075, 0.8838], ["O", 0.4902, 0.6181, 0.5015], ["N", 0.7954, 0.415, 0.6614], ["Al", 0.388, 0.6055, 0.5429], ["O", 0.8004, 0.5472, 0.5711], ["Al", 0.4372, 0.8288, 0.6804], ["Al", 0.0047, 0.2964, 0.6619], ["O", 0.7934, 0.8882, 0.6256], ["O", 0.5334, 0.095, 0.74], ["Ta", 0.4931, 0.0723, 0.5421], ["O", 0.2599, 0.2822, 0.7929], ["N", 0.611, 0.2729, 0.6893], ["N", 0.3504, 0.9741, 0.5659], ["Ta", 0.0944, 0.5667, 0.9393], ["O", 0.9601, 0.4948, 0.8925], ["O", 0.3779, 0.4929, 0.7236], ["Ta", 0.6821, 0.3108, 0.8277], ["O", 0.61, 0.0134, 0.5776], ["O", 0.2405, 0.4873, 0.6474], ["O", 0.1226, 0.1211, 0.4767], ["Al", 0.094, 0.2072, 0.5203], ["N", 0.5673, 0.0936, 0.4905], ["Ta", 0.3085, 0.5928, 0.7668], ["Ta", 0.1617, 0.0747, 0.905], ["O", 0.6283, 0.6188, 0.9695], ["N", 0.4827, 0.2292, 0.5595], ["N", 0.2636, 0.9603, 0.7736], ["Ta", 0.6131, 0.0519, 0.9321], ["Al", 0.1382, 0.1439, 0.6067], ["O", 0.7263, 0.9444, 0.9445], ["Al", 0.1839, 0.9861, 0.6864], ["Al", 0.3382, 0.5731, 0.6771], ["Al", 0.5245, 0.7071, 0.6219], ["O", 0.136, 0.5139, 0.7801], ["O", 0.3285, 0.3114, 0.8677], ["O", 0.0268, 0.2115, 0.7836], ["O", 0.1361, 0.8525, 0.7059], ["Al", 0.5182, 0.1796, 0.7864], ["O", 0.2921, 0.8591, 0.8639], ["O", 0.8637, 0.5989, 0.8107], ["N", 0.3913, 0.3621, 0.4832], ["N", 0.6816, 0.1822, 0.9603], ["O", 0.0753, 0.941, 0.8925], ["O", 0.9111, 0.7478, 0.8791], ["O", 0.502, 0.8405, 0.7274], ["Al", 0.11, 0.5358, 0.6273], ["O", 0.9225, 0.263, 0.7063], ["O", 0.7644, 0.1632, 0.6221], ["N", 0.1956, 0.7908, 0.5995], ["O", 0.643, 0.7058, 0.8104], ["O", 0.3256, 0.9248, 0.6678], ["O", 0.3775, 0.229, 0.6883], ["O", 0.7171, 0.6739, 0.494], ["N", 0.9451, 0.6306, 0.9533], ["Ta", 0.3504, 0.3255, 0.5361], ["N", 0.402, 0.4633, 0.5669], ["Al", 0.0173, 0.3541, 0.8989], ["O", 0.3485, 0.4304, 0.9691], ["Al", 0.7347, 0.5077, 0.6193], ["O", 0.1918, 0.3169, 0.5235], ["Al", 0.1727, 0.5116, 0.8408], ["O", 0.0844, 0.6403, 0.8362], ["O", 0.7846, 0.3305, 0.7764], ["Al", 0.4387, 0.1904, 0.8769], ["O", 0.0525, 0.8666, 0.8131], ["O", 0.9, 0.4686, 0.4903], ["Ta", 0.8056, 0.3907, 0.7246], ["N", 0.7446, 0.2046, 0.5359], ["O", 0.6521, 0.4735, 0.7283], ["O", 0.4429, 0.667, 0.7736], ["O", 0.5392, 0.869, 0.5052], ["O", 0.859, 0.0692, 0.7495], ["O", 0.9105, 0.0172, 0.5602], ["N", 0.522, 0.2877, 0.8345], ["Ta", 0.6267, 0.3085, 0.5474], ["Ta", 0.3694, 0.4202, 0.9136], ["N", 0.1491, 0.7194, 0.9111], ["O", 0.4135, 0.1157, 0.8167], ["O", 0.3206, 0.0847, 0.8892], ["O", 0.0245, 0.7127, 0.746], ["Al", 0.9593, 0.8974, 0.5306], ["Al", 0.7673, 0.2907, 0.9313], ["Ta", 0.0544, 0.7891, 0.8674], ["Ta", 0.8701, 0.1601, 0.5733], ["Ta", 0.6505, 0.985, 0.6346], ["Al", 0.9826, 0.1463, 0.7377], ["O", 0.9645, 0.2471, 0.5398], ["O", 0.5523, 0.0877, 0.8812], ["O", 0.0891, 0.6721, 0.4858], ["O", 0.1408, 0.1038, 0.5559], ["Ta", 0.7048, 0.0436, 0.7489], ["O", 0.5003, 0.5029, 0.9034], ["Ta", 0.9909, 0.5854, 0.7778], ["N", 0.6437, 0.3734, 0.6014], ["Ta", 0.5244, 0.3931, 0.7141], ["Ta", 0.1489, 0.856, 0.7683], ["O", 0.0933, 0.3825, 0.8468]]}, "definitions": "The barrier for holes is the channel's valence edge less the insulator's, and that for electrons is the insulator's conduction edge less the channel's. By our own rule, the glass's valence edge passes over one filled level for every 20 anions, which in oxides usually puts it 0.2 to 0.7 eV under the highest, and with nitrogen can put it further. Its conduction edge passes over up to as many empty levels that are spread over fewer than ten atoms.", "run_times": ["r²SCAN and HSE06 on the channel's crystal in our DFT code (8 atoms): 28 s on 16 vCPUs (AMD EPYC).", "melt, quench and vibrations of the glass with PET-MAD, 6 runs (107 atoms): 2,196 to 2,547 s each on 4 vCPUs (AMD EPYC).", "r²SCAN relaxation of the glass in our DFT code, 6 runs (107 atoms): 166 to 390 s each on 16 vCPUs (AMD EPYC, Intel Xeon).", "levels of the glass in our DFT code, once with HSE06 and twice with dielectric-dependent PBE0, 6 runs (107 atoms): 155 to 775 s each on 16 vCPUs (AMD EPYC, Intel Xeon).", "melt and quench of the insulator on the channel with PET-MAD, 10 runs (251 atoms): 882 to 6,106 s each on 16 vCPUs (AMD EPYC, Intel Xeon).", "r²SCAN relaxation of the stack in our DFT code, 10 runs (251 atoms): 221 to 434 s each on 16 vCPUs (AMD EPYC)."]}